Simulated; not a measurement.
{"formula": "Bi4(BO3)4(O2)", "space_group": "P-1", "property": "electric field gradients and quadrupole couplings", "method": {"name": "r²SCAN", "program": "dft", "known_error": "In our tests on 74 crystals, none a known magnet or with a U, 83 quadrupole couplings lay typically 10% from the measured ones, but small ones can be far off, and in four salts with nearly degenerate d orbitals Fe's Mössbauer splittings were mostly 1.6 to 3 times too large."}, "notes": ["The gradients are for atoms at rest. Vzz is the tensor's principal value of largest size. A coupling is the size of eQVzz/h, for the isotope's tabulated quadrupole moment Q (Stone, IAEA, INDC(NDS)-0833, 2021, and for Bi arXiv:2503.19488). A site's number counts its element's sites in the structure's order. The gradients are calculated with harder PAW data than usual, which can change the gradients at elements other than Bi by about a tenth.", "Spin–orbit coupling is left out, which can move the gradients at and beside Bi. In our tests it moved some heavy elements' by next to nothing, and Bi's in Bi₂Se₃ by over half.", "The gradients are those of the magnetic state, whose order, uneven filling of the orbitals or slight distortion can give a site a gradient or an asymmetry that the structure's symmetry forbids. Where it makes a site's atoms differ, the largest is given. An NQR line leaves out the hyperfine field of that order, which would split it.", "The remaining notes are on the crystal's structure and ground state.", "Where the moments lie on non-metals, the gap in r²SCAN can be far narrower than a hybrid functional's.", "r²SCAN can choose the wrong magnetic order, or give one to a crystal that really has none."], "caution": "Some of these results are doubtful; see the notes after them.", "structure": {"cell": {"a": 5.241, "b": 8.152, "c": 8.542, "alpha": 116.65, "beta": 95.38, "gamma": 92.67}, "sites": [["Bi", "2i", 0.1376, 0.198, 0.4415], ["Bi", "2i", 0.2867, 0.532, 0.1728], ["B", "2i", 0.1698, 0.2504, 0.8444], ["B", "2i", 0.3603, 0.6226, 0.6487], ["O", "2i", -0.0106, 0.3196, 0.9592], ["O", "2i", 0.0799, 0.9729, 0.9503], ["O", "2i", 0.1032, 0.134, 0.6696], ["O", "2i", 0.24, 0.7232, 0.5755], ["O", "2i", 0.2417, 0.4748, 0.6639], ["O", "2i", 0.3802, 0.3333, 0.2927], ["O", "2i", 0.4189, 0.3221, 0.9264]], "relaxed_in": "r²SCAN", "starting_structure": "a calculated one from the Alexandria database"}, "values": {"sites": {"Bi1": {"Vzz_1e21_V_per_m2": -39.1, "asymmetry": 0.24, "Vzz_axis": "at 37° to its shortest bond (to O)", "isotope": "209Bi", "quadrupole_coupling_size_MHz": 399, "highest_NQR_line_MHz": 66.2}, "Bi2": {"Vzz_1e21_V_per_m2": -33.6, "asymmetry": 0.3, "Vzz_axis": "at 24° to its shortest bond (to O)", "isotope": "209Bi", "quadrupole_coupling_size_MHz": 343, "highest_NQR_line_MHz": 56.7}, "B1": {"Vzz_1e21_V_per_m2": 3.11, "asymmetry": 0.15, "isotope": "11B", "quadrupole_coupling_size_MHz": 3.05, "highest_NQR_line_MHz": 1.53}, "B2": {"Vzz_1e21_V_per_m2": 3.06, "asymmetry": 0.05, "isotope": "11B", "quadrupole_coupling_size_MHz": 3.0, "highest_NQR_line_MHz": 1.5}, "O1": {"Vzz_1e21_V_per_m2": 3.42, "asymmetry": 0.95, "isotope": "17O", "quadrupole_coupling_size_MHz": 2.12, "highest_NQR_line_MHz": 0.564}, "O2": {"Vzz_1e21_V_per_m2": 14.1, "asymmetry": 0.09, "isotope": "17O", "quadrupole_coupling_size_MHz": 8.75, "highest_NQR_line_MHz": 2.62}, "O3": {"Vzz_1e21_V_per_m2": -7.12, "asymmetry": 0.7, "isotope": "17O", "quadrupole_coupling_size_MHz": 4.41, "highest_NQR_line_MHz": 1.23}, "O4": {"Vzz_1e21_V_per_m2": 8.26, "asymmetry": 0.83, "isotope": "17O", "quadrupole_coupling_size_MHz": 5.12, "highest_NQR_line_MHz": 1.39}, "O5": {"Vzz_1e21_V_per_m2": 7.07, "asymmetry": 0.78, "isotope": "17O", "quadrupole_coupling_size_MHz": 4.38, "highest_NQR_line_MHz": 1.2}, "O6": {"Vzz_1e21_V_per_m2": -4.54, "asymmetry": 0.82, "isotope": "17O", "quadrupole_coupling_size_MHz": 2.81, "highest_NQR_line_MHz": 0.766}, "O7": {"Vzz_1e21_V_per_m2": -4.01, "asymmetry": 0.85, "isotope": "17O", "quadrupole_coupling_size_MHz": 2.48, "highest_NQR_line_MHz": 0.674}}}, "ground_state": {"method": "r²SCAN", "program": "dft", "energy_above_hull_meV_per_atom": 90, "magnetic_order": "ferromagnetic", "kind_of_order_is_decided_in_this_method": false}, "notes_on_the_results": {"notes": ["By Löwdin's projections, Bi1's p orbital along the axis of Vzz holds 0.59 electrons, and the two across it 0.47 each on average; Bi2's p orbital along the axis of Vzz holds 0.56 electrons, and the two across it 0.49 each on average. These counts move charge from anions to cations, so they compare only between sites with like neighbours, and to about 0.03 electron. In our tests an imbalance of under 0.2 electron followed the gradient poorly.", "Where the asymmetry is near 1, Vzz's sign and axis say little.", "The remaining notes are on the crystal's structure and ground state.", "The magnetic order is undecided, since the lowest states are too close to rank with confidence.", "The gap depends on the order: in r²SCAN and on the same k-points, another state, with opposed spins and no net moment, has a gap that is 0.07 eV wider."]}, "run_times": {"this_property": ["r²SCAN single point with electric field gradients (22 atoms, 160 k-points, spin-polarised, 800 eV cutoff): 68 s on 16 vCPUs (AMD EPYC).", "r²SCAN single point (22 atoms, 160 k-points, spin-polarised): 50 s on 16 vCPUs (AMD EPYC).", "Together these used 31 vCPU-minutes."]}}